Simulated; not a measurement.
{"formula": "Ba2CaAl2As4", "space_group": "C2/m", "property": "point defect", "of": {"defect": "O on As's site", "site": ["As", "4i", 0.475, 0, 0.2502]}, "method": {"name": "HSE06 supercell at one k-point, with the atoms held where r²SCAN+rVV10 left them after a search in PBEsol, and corrected for its size", "program": "VASP 6.6.1, with our DFT code for the band gap and the permittivities, and pydefect 0.10.1 for the correction"}, "notes": ["Charges from +1 to −1 were calculated, in a supercell of 54 atoms whose images lie 11.0 Å apart. There, at one mean-value k-point, away from Γ, VASP relaxed twelve defect structures with PBEsol, and then, with r²SCAN+rVV10, the best at each charge that the defect held. A relaxation stops, often at its first step in the second functional, once it is predicted to gain under 4 meV more in the first or 8 meV in the second, and that gain is counted. One that runs out of steps may have up to 50 meV left. The size correction (after Kumagai and Oba) uses a static permittivity of 15.1 to 17.9 by axis. Of two sites it is on the one that is lowest at a charge of +1, by 0.90 eV in PBEsol. Its other charges were started only there, and on another site its levels may differ.", "Only the nearest neighbours are listed, so longer bonds may be left out.", "A shallow level's depth isn't the hybrid's own, since the model takes its mass and permittivity from the study in r²SCAN."], "caution": "Some of these results are doubtful; see the notes after them.", "values": {"host_band_gap_eV": 0.84, "stable_charges": [1, 0], "transition_levels": [{"charges": "+1/0", "above_valence_band_eV": 0.82, "below_conduction_band_eV": 0.01, "kind": "shallow donor"}]}, "structure": {"cell": {"a": 15.914, "b": 4.129, "c": 7.767, "beta": 109.65}, "sites": [["Ba", "4i", 0.1235, 0, 0.5445], ["Ca", "2a", 0, 0, 0], ["Al", "4i", 0.3296, 0, 0.0231], ["As", "4i", 0.2106, 0, 0.181], ["As", "4i", 0.475, 0, 0.2502]], "relaxed_in": "r²SCAN+rVV10", "starting_structure": "a calculated one from the Alexandria database"}, "ground_state": {"method": "r²SCAN+rVV10", "program": "our DFT code", "energy_above_hull_meV_per_atom": 5, "magnetic_order": "none"}, "notes_on_the_results": {"notes": ["VASP then ran HSE06 on two of the defect's structures and on the perfect cell, with the atoms held. Those are the states that were stable in r²SCAN or might become so, and the hybrid hasn't tested any other charge. The valence-band top is the perfect cell's highest level, moved by r²SCAN's step from its k-point to the true top, and the gap of 0.8 eV is HSE06's by our DFT code.", "As the Fermi level rises through the gap, the defect's charge goes from +1 to 0. (+1/0) is shallow: no deeper state of its electron was found, and a hydrogen-like model with a calculated band mass of 0.31 free-electron masses binds it by roughly 0.015 eV. No negative state was found to be stable in the gap.", "Counting from the valence-band top, the study from r²SCAN+rVV10's energies, in the same gap, has (+1/0) shallow, about 0.015 eV from the conduction-band bottom by a hydrogen-like model.", "At a charge of +1, it has 1 Al at 1.73 Å and 2 Ca at 2.33 Å, where As had 1 Al at 2.39 Å, 2 Ca at 2.95 Å and 4 Ba at 3.31 to 3.38 Å (of which 4 Ba are now 3.87 to 4.19 Å away), and lies 0.9 Å off the site.", "In HSE06 some of the charge is in a band at a charge of 0, so that state is left out.", "These further numbers aren't settled. A state at a charge of 0 isn't counted, since some of the charge is in a band. If it is counted, then by HSE06's own states, at +1 and 0, (+1/0) lies 0.58 eV inside the conduction band. The energy of so spread an electron depends on the cell. At its one k-point, the perfect crystal's lowest empty level lies 0.84 eV above the conduction-band bottom, and the electron gains up to 0.09 eV by exchange with itself.", "The remaining notes are on the crystal's structure and ground state.", "At its size, the gap in r²SCAN+rVV10 is typically 20 to 40% too narrow, by our tests, and can be under half the real one."], "on_the_method": {"known_error": "Twenty donors' levels were 0.13 eV from measured ones on average, but the eight deeper than 0.1 eV were 0.3 off and the worst 1.2."}}, "run_times": {"this_property": ["Our DFT code, r²SCAN single point, 2 runs (9 atoms): 9 s (48 k-points) and 16 s (160 k-points) on 4 vCPUs (AMD EPYC).", "Our DFT code, r²SCAN single point with band energies (9 atoms, 96 k-points, bands at 178 k-points): 15 s on 16 vCPUs (AMD EPYC).", "Our DFT code, r²SCAN single point with band energies, 2 runs (9 atoms, 96 k-points): 19 s (bands at 32 k-points) and 19 s (bands at 26 k-points) on 4 vCPUs (AMD EPYC).", "Our DFT code, HSE06 single point with band energies (9 atoms, 80 k-points, bands at 2 k-points): 2.4 min on 16 vCPUs (AMD EPYC).", "Our DFT code, r²SCAN single point with band energies (9 atoms, 80 k-points, bands at 4 k-points): 10 s on 4 vCPUs (AMD EPYC).", "Our DFT code, r²SCAN DFPT Γ-point phonons, permittivity and Born charges with their ground state (9 atoms, 160 k-points, further k-points of its own for the field's response): 95 s on 16 vCPUs (AMD EPYC).", "pydefect, finite-size charge corrections, 12 runs: 2 to 3 s each on 4 vCPUs (Intel Xeon), summing to 26 s.", "Its runs, timed or not, include those on the perfect crystal, and the semilocal search for the defect's structures."]}}